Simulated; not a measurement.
{"formula": "WNi3", "space_group": "Pmmn", "property": "orbital make-up of the electronic states", "method": {"name": "r²SCAN, with Löwdin's projections of the states", "program": "our DFT code", "known_error": "In our tests on 61 crystals, our DFT code and VASP agreed within 0.05 eV on a centre and 1 point on a share nine times in ten, but another choice of orbitals often changes a share by 10 to 60% of itself, and typically moves a centre by 0.1 eV, or by 0.3 for an early metal's d and 0.7 for a metal's p."}, "notes": ["Our DFT code projects the states on free atoms' orbitals, made orthogonal by Löwdin's method, and our own script averages over energy, so counts and shares are approximate.", "A shell's centre is the mean energy of the middle 80% of its filled states, over all its element's atoms, and its marks are the means around their 10% and 90% points. Its count includes its share of the bonds, so a formally empty shell has one too.", "Energies are from the Fermi level, and states are counted down to −12 eV, or −17 for W 5d. A shell may have gaps between its marks, so its centre is a mean and needn't be a level. Weight in a distant band can pull a mark far out, and the centre too.", "Densities of states are of both spins, and are converged to about 5%, except beside narrow peaks and in dips. Those at the Fermi level are averaged over about 0.1 eV, so beside a steep edge they take in its tail.", "The rest of the states lies in shells that aren't named, such as most elements' outer s, or in no orbital, as between the atoms. Most metals' empty p shells aren't projected on, so their neighbours' counts and shares take in part of that weight.", "These states are calculated without spin–orbit coupling, which would split W 5d."], "caution": "The crystal's structure or ground state is in some doubt; see the notes after the results.", "values": {"filled_shells": {"W 5d": {"electrons_per_atom": 5.1, "centre_eV": -3.65, "lower_mark_eV": -5.7, "upper_mark_eV": -1.0}, "Ni 3d": {"electrons_per_atom": 8.8, "centre_eV": -2.48, "lower_mark_eV": -4.5, "upper_mark_eV": -0.9}}, "states_at_the_fermi_level_per_eV_per_atom": 0.63, "mean_states_per_eV_per_atom_in_ranges_from_the_fermi_level": {"−1.5 to 0 eV": 1.16, "−0.3 to 0 eV": 0.59, "0 to 0.3 eV": 0.68, "0 to 1.5 eV": 0.8}, "shares_at_the_fermi_level_percent": {"Ni 3d": 54, "W 5d": 34, "the rest": 12}, "states_at_the_fermi_level_per_eV_per_atom_of_its_element": {"W 5d": 0.87, "Ni 3d": 0.46}}, "structure": {"origin_choice": 2, "cell": {"a": 4.205, "b": 4.987, "c": 4.414}, "sites": [["W", "2a", 0.25, 0.25, 0.1542], ["Ni", "2b", 0.25, 0.75, 0.1644], ["Ni", "4e", 0.25, 0.5021, 0.6591]], "relaxed_in": "r²SCAN", "starting_structure": "a calculated one from the Alexandria database"}, "ground_state": {"method": "r²SCAN", "program": "our DFT code", "energy_above_hull_meV_per_atom": 0, "magnetic_order": "none"}, "notes_on_the_results": {"notes": ["Within 1.5 eV of the Fermi level the density of states, per eV and atom and averaged over about 0.1 eV, is highest (2.25) at the lower end of that range. Within 1.5 eV of the Fermi level it is lowest (0.41) at +0.75 eV.", "The remaining notes are on the crystal's structure and ground state.", "Learned potentials relaxed some other structures of this formula and put them higher, and DFT didn't calculate them, so one may still be lower."]}, "run_times": {"this_property": ["Our DFT code, r²SCAN single point with density of states (8 atoms, 504 k-points, 3,120-point k-mesh for the density of states): 19 s on 16 vCPUs (AMD EPYC)."]}}